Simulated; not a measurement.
{"formula": "WMoS4", "space_group": "P-6m2", "property": "point defect", "of": {"defect": "interstitial S"}, "method": {"name": "r²SCAN+rVV10 supercell at one k-point, searched from several starting structures in PBEsol, corrected for its size, and set against HSE06's band edges", "program": "VASP 6.6.1, with our DFT code for the band edges and the permittivity, and pydefect 0.10.1 for the correction", "known_error": "This sort of defect wasn't checked systematically, but donors' levels deeper than 0.1 eV were 0.4 eV from measured ones on average, and anion vacancies' 0.6 eV; formation energies were 0.5 eV off for Schottky and Frenkel pairs, nearly all in halides, and a like calculation of neutral oxygen vacancies was 0.8 eV off."}, "notes": ["Charges from 0 to −2 were calculated, in a supercell of 54 atoms whose images lie 9.5 Å apart. There, at one mean-value k-point, away from Γ, VASP relaxed nine defect structures with PBEsol, and then, with r²SCAN+rVV10, the best at each charge that the defect held. A relaxation stops, often at its first step in the second functional, once it is predicted to gain under 4 meV more in the first or 8 meV in the second, and that gain is counted. One that runs out of steps may have up to 50 meV left. The size correction (after Kumagai and Oba) uses a static permittivity of 5.6 to 14.1 by axis.", "Only its likeliest places were calculated, so a lower one may have been missed. Only the nearest neighbours are listed, so longer bonds may be left out."], "caution": "Some of these results are doubtful; see the notes after them.", "structure": {"cell": {"a": 3.171, "c": 12.464}, "sites": [["W", "1a", 0, 0, 0], ["Mo", "1d", "1/3", "2/3", 0.5], ["S", "2g", 0, 0, 0.3751], ["S", "2h", "1/3", "2/3", 0.1253]], "relaxed_in": "r²SCAN+rVV10", "starting_structure": "a calculated one from the Alexandria database"}, "values": {"host_band_gap_eV": 1.37, "stable_charges": [0], "further_charges_may_be_stable": true, "transition_levels": [], "formation_energy_with_fermi_level_at_valence_band_top_eV": {"0": 3.31, "-1": 4.97, "-2": 6.16}, "formation_energy_with_fermi_level_in_mid_gap_eV": 3.31, "growth_for_these_energies": {"favours_the_defect": "most", "chemical_potentials_from_elements_at_0_K_eV": {"S": 0.0}, "in_equilibrium_with": ["elemental S"]}, "opposite_growth": {"chemical_potentials_from_elements_at_0_K_eV": {"S": -1.38}, "in_equilibrium_with": ["elemental W", "solid MoS₂ from the Materials Project"], "adds_to_formation_energy_eV": 1.38}}, "ground_state": {"method": "r²SCAN+rVV10", "program": "our DFT code", "energy_above_hull_meV_per_atom": 0, "magnetic_order": "none"}, "notes_on_the_results": {"notes": ["Aligned by the mean electrostatic potential, HSE06's valence-band top lies 0.25 eV below r²SCAN+rVV10's, and its conduction-band bottom 0.09 eV above r²SCAN+rVV10's, whose gap is 1.02 eV with the supercell's settings. These values leave out spin–orbit coupling, which narrows the ground state's gap by 0.02 eV. Unless it is said below, a deep level stays put while those edges move, so its depth changes by that edge's shift.", "The defect is neutral at every Fermi level, with no level in the gap. No negative state was found to be stable in the gap (though the crossing (0/−2) lies only 0.06 eV inside the conduction band).", "At a charge of 0, it has 2 S at 2.00 to 2.24 Å.", "At a charge of −2 it or the atoms near it can rearrange, but the best such structure that was found misses being stable by 0.11 eV where it comes nearest: it has 6 S at 2.49 to 2.58 Å.", "At a charge of 0 at least one starting structure didn't settle, or rearranged the whole cell, and is left out. No run was made at a positive charge, since the search stops where PBEsol shows no level of the defect's own for more holes, so such a state isn't ruled out.", "The remaining notes are on the crystal's structure and ground state.", "The crystal's relaxation began in space group P3m1 with 6 atoms in the primitive cell, and ended within 0.03 Å of the higher symmetry of space group P-6m2.", "At its size, the gap in r²SCAN+rVV10 is typically 20 to 40% too narrow, by our tests, and can be under half the real one."]}, "run_times": {"this_property": ["Our DFT code, r²SCAN single point, 2 runs (6 atoms): 5 s (98 k-points) and 8 s (432 k-points) on 4 vCPUs (AMD EPYC).", "Our DFT code, r²SCAN single point with band energies, 3 runs (6 atoms, 225 k-points): from 5 s (bands at 17 k-points) to 13 s (bands at 179 k-points) on 4 vCPUs (AMD EPYC), summing to 24 s.", "Our DFT code, HSE06 single point with band energies (6 atoms, 225 k-points, bands at 1 k-point): 37 s on 16 vCPUs (AMD EPYC).", "Our DFT code, HSE06 single point (6 atoms, 225 k-points): 27 s on 16 vCPUs (AMD EPYC).", "Our DFT code, r²SCAN DFPT Γ-point phonons, permittivity and Born charges with their ground state (6 atoms, 225 k-points, 4,704-point non-uniform k-mesh for the field's response in a reduced basis): 7.6 min on 16 vCPUs (AMD EPYC).", "pydefect, finite-size charge corrections, 15 runs: 2 to 7 s each on 4 vCPUs (AMD EPYC), summing to 57 s.", "Its runs, timed or not, include those on the perfect crystal, and any on an element, but not those behind its hull of competing phases."]}}